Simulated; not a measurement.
{"formula": "Sc4CBi2", "space_group": "I4/mmm", "property": "orbital make-up of the electronic states", "method": {"name": "r²SCAN, with Löwdin's projections of the states", "program": "our DFT code", "known_error": "In our tests on 61 crystals, our DFT code and VASP agreed within 0.05 eV on a centre and 1 point on a share nine times in ten, but another choice of orbitals often changes a share by 10 to 60% of itself, and typically moves a centre by 0.1 eV, or by 0.3 for an early metal's d and 0.7 for a metal's p."}, "notes": ["Our DFT code projects the states on free atoms' orbitals, made orthogonal by Löwdin's method, and our own script averages over energy, so counts and shares are approximate.", "A shell's centre is the mean energy of the middle 80% of its filled states, over all its element's atoms, and its marks are the means around their 10% and 90% points. Its count includes its share of the bonds, so a formally empty shell has one too.", "Energies are from the Fermi level, and states are counted down to −17 eV. A shell may have gaps between its marks, so its centre is a mean and needn't be a level. Weight in a distant band can pull a mark far out, and the centre too.", "Densities of states are of both spins, and are converged to about 5%, except beside narrow peaks and in dips. Those at the Fermi level are averaged over about 0.1 eV, so beside a steep edge they take in its tail.", "The rest of the states lies in shells that aren't named, such as most elements' outer s, or in no orbital, as between the atoms. Most metals' empty p shells aren't projected on, so their neighbours' counts and shares take in part of that weight.", "The d shell of Sc is wide enough to take in part of the neighbours' states, so its weight in the filled states and at the Fermi level can be too high.", "These states are calculated without spin–orbit coupling, which would split Bi 6p."], "caution": "The crystal's structure or ground state is in some doubt; see the notes after the results.", "structure": {"cell": {"a": 4.503, "c": 15.111}, "sites": [["Sc", "4c", 0, 0.5, 0], ["Sc", "4e", 0, 0, 0.1494], ["C", "2a", 0, 0, 0], ["Bi", "4e", 0, 0, 0.3529]], "relaxed_in": "r²SCAN", "starting_structure": "a calculated one from the Open Quantum Materials Database"}, "values": {"filled_shells": {"Sc 3d": {"electrons_per_atom": 1.9, "centre_eV": -2.51, "lower_mark_eV": null, "upper_mark_eV": -0.2}, "C 2p": {"electrons_per_atom": 3.5, "centre_eV": -3.24, "lower_mark_eV": -4.7, "upper_mark_eV": -2.2}, "Bi 6s": {"electrons_per_atom": 1.7, "centre_eV": -11.76, "lower_mark_eV": -12.2, "upper_mark_eV": -10.7}, "Bi 6p": {"electrons_per_atom": 4.0, "centre_eV": -3.33, "lower_mark_eV": -4.8, "upper_mark_eV": -2.3}}, "states_at_the_fermi_level_per_eV_per_atom": 0.72, "mean_states_per_eV_per_atom_in_ranges_from_the_fermi_level": {"−1.5 to 0 eV": 0.22, "−0.3 to 0 eV": 0.63, "0 to 0.3 eV": 0.87, "0 to 1.5 eV": 1.03}, "shares_at_the_fermi_level_percent": {"Sc 3d": 90, "Bi 6p": 3, "C 2p": 1, "the rest": 6}, "states_at_the_fermi_level_per_eV_per_atom_of_its_element": {"Sc 3d": 1.13, "C 2p": 0.062, "Bi 6s": 0.008, "Bi 6p": 0.067}}, "ground_state": {"method": "r²SCAN", "program": "our DFT code", "energy_above_hull_meV_per_atom": 0, "magnetic_order": "ferromagnetic", "kind_of_order_is_decided_in_this_method": false}, "notes_on_the_results": {"notes": ["Part of Sc 3d lies far down, among the s bands, which pull its lower mark down to −7.0 eV, so that isn't given as a value.", "Within 1.5 eV of the Fermi level the density of states, per eV and atom and averaged over about 0.1 eV, is highest (1.42) at +0.95 eV. Within 1.5 eV of the Fermi level it is lowest (0.035) at −0.90 eV.", "The remaining notes are on the crystal's structure and ground state.", "The magnetic order is undecided, since the lowest states are too close to rank with confidence. DFT often gives a metal weak moments that the real one lacks, so this one's may not be real."]}, "run_times": {"this_property": ["Our DFT code, r²SCAN single point with density of states (7 atoms, 8×8×8 k-mesh, 15×15×15 k-mesh for the density of states, spin-polarised): 39 s on 16 vCPUs (AMD EPYC)."]}}